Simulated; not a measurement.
{"formula": "Fe2AlGe", "space_group": "P4/mmm", "property": "plasma frequency and Fermi velocity", "method": {"name": "r²SCAN", "program": "The DFT code and BoltzTraP2 26.3.1", "known_error": "In our tests on 28 metals, its plasma frequencies missed the measured ones by 13% in the median and were mostly too high, most of all in the magnets Fe and FeSn, at 1.7 and 2.6 times the measured."}, "notes": ["BoltzTraP2 interpolated the bands from 899 irreducible k-points. The sums over the Fermi surface are at 300 K, without spin–orbit coupling. The plasma frequency is Drude's, unscreened. All electrons are taken to have one mean free path λ, which isn't calculated. Correlations that make electrons heavier are left out.", "These are the figures of the magnetic order that is given, and can change much with that order.", "The remaining notes are on the crystal's structure and ground state.", "r²SCAN puts the magnetic metals Cr, Fe and Co too low in energy beside many of their compounds, so one that has been made can seem unstable, most of all where that element is among its competing phases.", "r²SCAN can give a metal moments that are too large, or that the real one lacks, and can choose the wrong order."], "caution": "The crystal's structure or ground state is in some doubt; see the notes after the results.", "values": {"plasma_frequency_eV": 4.07, "rms_fermi_velocity_1e5_m_per_s": 3.51, "resistivity_times_mean_free_path_1e-16_ohm_m2": 11.3, "lowest_plasma_frequency_eV": 3.23, "highest_plasma_frequency_eV": 4.44, "resistivity_times_mean_free_path_along_best_axis_1e-16_ohm_m2": 9.41, "resistivity_times_mean_free_path_along_worst_axis_1e-16_ohm_m2": 19.1}, "structure": {"cell": {"a": 2.906, "c": 5.817}, "sites": [["Fe", "2g", 0, 0, 0.2598], ["Al", "1c", 0.5, 0.5, 0], ["Ge", "1d", 0.5, 0.5, 0.5]], "relaxed_in": "r²SCAN", "starting_structure": "a calculated one from the Alexandria database"}, "ground_state": {"method": "r²SCAN", "program": "dft", "energy_above_hull_meV_per_atom": 191, "magnetic_order": "antiferromagnetic"}, "notes_on_the_results": {"notes": ["The plasma frequency is 4.44 eV in the ab plane and 3.23 along c, with a root mean square of 4.07. On their own k-mesh, these sums have 0.63 states per eV and atom at the Fermi level.", "The resistivity times λ is 9.41 × 10⁻¹⁶ Ω m² in the ab plane and 19.1 along c, with a harmonic mean of 11.3.", "The remaining notes are on the crystal's structure and ground state.", "In its magnetic order, a distortion strains the crystal by up to 1.3%, which is averaged out in the structure that is given."]}, "run_times": {"this_property": ["r²SCAN single point with band energies, 5 runs (8 atoms, 2,304 k-points, spin-polarised): from 21 s (bands at 899 k-points) to 32 s (bands at 320 k-points) on 16 vCPUs (AMD EPYC), summing to 2.3 min.", "BoltzTraP2, band interpolation and Boltzmann transport, 3 runs (8 atoms, 12 bands): from 7 s (138 irreducible k-points) to 12 s (899 irreducible k-points) on 4 vCPUs (Intel Xeon), summing to 28 s.", "Together these used 38 vCPU-minutes."]}}